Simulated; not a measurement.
{"formula": "(NH4)2Fe(SO4)2·6H2O", "space_group": "P2_1/c", "property": "magnetic ground state among collinear orders", "method": {"name": "r²SCAN+U+rVV10 (U = 2.5 eV on Fe)", "program": "dft", "known_error": "On oxides and halides with a U in our tests, it told rightly whether a magnet has a net moment or is an antiferromagnet in 158 of 184, missed measured ordered moments by 0.3 μB on average, and gave an order to 10 of 11 that really have none. Its competing phases and elements may have used any of our builds. Put on one zero, their energies agreed within 0.13 meV per atom in nine of ten, but about one magnetic run in fifty ended in another state."}, "notes": ["The moments are spins alone, and a site's is that within a sphere whose radius is about 0.4 of its atom's shortest bond.", "In our tests on oxides, the gap in r²SCAN with a U missed measured ones by 0.5 eV on average, and was about as often too wide as too narrow."], "caution": "Some of these results are doubtful; see the notes after them.", "values": {"magnetic_order": "ferromagnetic", "kind_of_order_is_decided_in_this_method": false, "net_moment_μB_per_formula_unit": 4.0, "magnetisation_T": 0.14, "site_moments_μB": {"Fe": 3.5}}, "structure": {"cell": {"a": 6.25, "b": 12.287, "c": 9.055, "beta": 106.99}, "sites": [["N", "4e", 0.3549, 0.1597, 0.6443], ["H", "4e", 0.0051, 0.6922, 0.6452], ["H", "4e", 0.0626, 0.5994, 0.7712], ["H", "4e", 0.1005, 0.1188, 0.2659], ["H", "4e", 0.1923, 0.1692, 0.5768], ["H", "4e", 0.3235, 0.0903, 0.2264], ["H", "4e", 0.3277, 0.6494, 0.5258], ["H", "4e", 0.3445, 0.5602, 0.4079], ["H", "4e", 0.3788, 0.0793, 0.679], ["H", "4e", 0.3889, 0.2098, 0.7387], ["H", "4e", 0.4565, 0.1794, 0.5766], ["Fe", "2a", 0, 0, 0], ["S", "4e", 0.265, 0.6279, 0.0844], ["O", "4e", 0.0309, 0.1172, 0.8341], ["O", "4e", 0.0545, 0.6729, 0.1046], ["O", "4e", 0.1671, 0.1122, 0.1813], ["O", "4e", 0.2187, 0.5583, 0.9471], ["O", "4e", 0.3079, 0.571, 0.5051], ["O", "4e", 0.3847, 0.5635, 0.2235], ["O", "4e", 0.4134, 0.7201, 0.07]], "relaxed_in": "r²SCAN+U+rVV10 (U = 2.5 eV on Fe)", "starting_structure": "a measured one from the Crystallography Open Database"}, "ground_state": {"method": "r²SCAN+U+rVV10", "program": "dft", "energy_above_hull_meV_per_atom": 0}, "notes_on_the_results": {"notes": ["The lowest orders that were compared lie within 1 meV per magnetic atom of each other, so in this method the crystal would order only below about 10 K, if at all, unless other pairs of spins couple more strongly.", "The magnetic order is undecided, since the lowest states are too close to rank with confidence. One of them has opposed spins and no net moment, and the values are for another.", "This is the lowest state found from seven collinear starts. With the full k-points, and relaxed only where that promised a gain, the best other state, in which the share of Fe–Fe pairs that are opposed is none at 6.25 Å and all at 7.63 Å, lies within 0.1 meV per Fe of it.", "The electrons with a U may settle in several states, and this is the lowest that a search found in this cell."]}}